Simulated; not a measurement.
{"formula": "La2BiCuSe5", "space_group": "Cmc2_1", "property": "relaxed structure and formation energy", "method": {"name": "r²SCAN+rVV10", "program": "dft"}, "notes": ["A learned potential took the relaxation's first steps, and DFT finished it. No distortion of lower symmetry was looked for, except any that an order of spins or orbitals brings, so the crystal may be unstable against one.", "The values with spin–orbit coupling rest on a further run, with no atom moved. All the others leave it out. In our tests on four compounds of Pb, formation energies lay 0.12 eV per atom below measured enthalpies on average without the coupling, and 0.03 below with it.", "The hull is built from a list of measured and predicted phases of these elements, in the same method. Most of those were relaxed by a learned potential and then loosely by DFT, which in a few left the potential's cell as it was.", "In our tests the cohesive energies of 22 transition metals missed by 0.4 eV per atom on average, and a compound carries its elements' errors in proportion.", "Without spin–orbit coupling, which lowers free atoms of Tl, Pb, Bi and Po, the cohesive energy is too high.", "A label such as La1 counts that element's sites, in the structure's order.", "Our list of phases has no other structure of this formula, so none was compared.", "Its band edges weren't searched for again with spin–orbit coupling, so its gap with that may be too wide. Its two gaps alone don't show whether spin–orbit coupling has inverted the bands.", "r²SCAN+rVV10 puts Cu's and Ag's filled d levels too high, so such a compound's gap is typically 0.6 to 1.1 eV too narrow, and can close.", "With spin–orbit coupling a gap in r²SCAN+rVV10 is usually too narrow, unless the bands are inverted, so it needn't be nearer the real one than the gap without."], "values": {"formation_energy_eV_per_atom": -1.451, "energy_above_hull_meV_per_atom": 13, "cohesive_energy_eV_per_atom": 4.63, "band_gap_eV": 0.72, "gap_is_direct": false, "least_direct_gap_eV": 0.74, "density_g_per_cm3": 6.93, "volume_Å3_per_atom": 25.17, "magnetic_order": "none", "formation_energy_with_spin_orbit_eV_per_atom": -1.421, "band_gap_with_spin_orbit_eV": 0.21, "least_direct_gap_with_spin_orbit_eV": 0.21, "dimensions_of_bonding": 3, "is_polar": true, "nearest_neighbours_Å": {"Cu–Se": 2.4, "Bi–Se": 2.79, "La–Se": 3.01}, "neighbours": {"La1": "8 Se at 3.05 to 3.17 Å", "La2": "8 Se at 3.01 to 3.31 Å [1 more Se at 4.16 Å]", "Bi": "6 Se at 2.79 to 2.98 Å [BiSe₆ octahedron, angles 84 to 107°]", "Cu": "4 Se (3 at 2.40 and 1 at 2.51 Å) [CuSe₄ tetrahedron, angles 98 to 120°]", "Se1": "2 Cu at 2.40 Å (120° apart), 1 Bi at 2.79 Å and 2 La at 3.05 and 3.31 Å", "Se2 and Se3": "2 Bi at 2.91 to 2.96 Å and 3 La at 3.16 to 3.22 Å", "Se4": "1 Cu at 2.51 Å, 1 Bi at 2.98 Å and 4 La (2 at 3.14 and 2 at 3.20 Å)", "Se5": "1 Cu at 2.40 Å and 4 La (2 at 3.01 and 2 at 3.11 Å)"}, "shortest_distances_of_other_pairs_Å": {"La–Cu": 3.62, "Bi–Cu": 3.95, "La–Bi": 3.99}, "lowest_mixture_of_other_formulas": [{"formula": "LaCuSe2", "space_group": "P2_1/c", "share_of_atoms": 0.444, "formation_energy_eV_per_atom": -1.548, "structure_is_from": "the Materials Project"}, {"formula": "Bi2Se3", "space_group": "R-3m", "share_of_atoms": 0.278, "formation_energy_eV_per_atom": -0.439, "structure_is_from": "the Materials Project"}, {"formula": "La2Se3", "space_group": "Pnma", "share_of_atoms": 0.278, "formation_energy_eV_per_atom": -2.356, "structure_is_by_analogy": true}], "energy_above_that_mixture_meV_per_atom": 13}, "structure": {"cell": {"a": 4.146, "b": 17.677, "c": 12.364}, "sites": [["La", "4a", 0, 0.1154, 0], ["La", "4a", 0, 0.1157, 0.3782], ["Bi", "4a", 0, 0.1867, 0.6845], ["Cu", "4a", 0, 0.4971, 0.7002], ["Se", "4a", 0, 0.0353, 0.6198], ["Se", "4a", 0, 0.2943, 0.0215], ["Se", "4a", 0, 0.297, 0.3534], ["Se", "4a", 0, 0.3553, 0.6859], ["Se", "4a", 0, 0.4926, 0.3939]], "relaxed_in": "r²SCAN+rVV10", "before_relaxation": {"source": "a calculated one from the Alexandria database", "space_group": "Cmc2_1", "cell": {"a": 4.172, "b": 17.845, "c": 12.454}, "sites": [["La", "4a", 0, 0.1146, 0], ["La", "4a", 0, 0.1156, 0.3783], ["Bi", "4a", 0, 0.1876, 0.6841], ["Cu", "4a", 0, 0.4979, 0.6992], ["Se", "4a", 0, 0.036, 0.6168], ["Se", "4a", 0, 0.293, 0.0197], ["Se", "4a", 0, 0.2969, 0.3545], ["Se", "4a", 0, 0.3555, 0.6857], ["Se", "4a", 0, 0.493, 0.3936]]}}, "notes_on_the_results": {"notes": ["Through its 8 Se, La1 shares faces with 3 La, edges with 3 La, 3 Bi and 2 Cu, and corners with 4 La, 3 Bi and 2 Cu. Through its 8 Se, La2 shares faces with 3 La and 1 Bi, edges with 3 La, 2 Bi and 2 Cu, and corners with 4 La, 2 Bi and 2 Cu. Through its 6 Se, Bi shares a face with 1 La, edges with 5 La and 2 Bi, and corners with 5 La and 3 Cu. Through its 4 Se, Cu shares edges with 4 La, and corners with 4 La, 3 Bi and 2 Cu (Cu–Se–Cu 120°).", "The formation energy is relative to double hcp La, rhombohedral Bi, fcc Cu and trigonal Se.", "No moments survive from a start with parallel spins.", "The band gap is indirect, from Γ to a point near k = (0, 0.5, 0). At their nearest, the two edges' k-points lie 0.18 Å⁻¹ apart. The least direct gap lies at a point near k = (0, 0.5, 0). Here k is in the reciprocal axes of the conventional cell."], "on_the_method": {"known_error": "On compounds with a large volume per atom in our tests, it missed measured formation enthalpies by 0.06 eV per atom and volumes by 1.7% on average. Its competing phases and elements may have used any of our builds. Put on one zero, their energies agreed within 0.13 meV per atom in nine of ten, but about one magnetic run in fifty ended in another state."}}, "run_times": {"relaxation_and_ground_state": ["The learned potential PET-MAD, first guess at the structure, which DFT may not use (18 atoms): 20 s on 4 vCPUs (AMD EPYC).", "r²SCAN+rVV10 single point, 2 runs (18 atoms, 24 k-points): 15 s and 37 s (spin-polarised) on 4 vCPUs (AMD EPYC).", "r²SCAN+rVV10 single point, 2 runs (18 atoms): 21 s (160 k-points) and 24 s (120 k-points) on 16 vCPUs (AMD EPYC).", "r²SCAN+rVV10 relaxation (18 atoms, 81 k-points, 7 steps): 32 s on 16 vCPUs (AMD EPYC).", "r²SCAN+rVV10 single point with band energies, 2 runs (18 atoms, 81 k-points): 26 s (bands at 18 k-points) and 42 s (bands at 87 k-points) on 16 vCPUs (AMD EPYC).", "r²SCAN+rVV10+SOC single point with band energies (18 atoms, 24 k-points, bands at 12 k-points): 41 s on 16 vCPUs (AMD EPYC).", "Together these used 54 vCPU-minutes."]}}